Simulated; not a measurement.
{"formula": "ScNi2B4", "space_group": "Immm", "property": "relaxed structure and formation energy", "method": {"name": "r²SCAN", "program": "dft", "known_error": "On alloys and other crystals with few anions or none in our tests, it missed measured formation enthalpies by 0.05 eV per atom and volumes by 1.5% on average. Its competing phases and elements may have used any of our builds. Put on one zero, their energies agreed within 0.13 meV per atom in nine of ten, but about one magnetic run in fifty ended in another state."}, "notes": ["A learned potential took the relaxation's first steps, and DFT finished it. No distortion of lower symmetry was looked for, except any that an order of spins or orbitals brings, so the crystal may be unstable against one.", "The hull is built from a list of measured and predicted phases of these elements, in the same method. Most of those were relaxed by a learned potential and then loosely by DFT, which in a few left the potential's cell as it was.", "In our tests the cohesive energies of 22 transition metals missed by 0.4 eV per atom on average, and a compound carries its elements' errors in proportion.", "The states at the Fermi level are averaged over about 0.1 eV.", "A label such as B1 counts that element's sites, in the structure's order.", "The formation energy is relative to hcp Sc (ferromagnetic in r²SCAN, unlike the real metal; the moments lower that metal by about 40 meV per Sc atom), ferromagnetic fcc Ni and α-rhombohedral B.", "Our list of phases has no other structure of this formula, so none was compared."], "caution": "Some of these results are doubtful; see the notes after them.", "structure": {"cell": {"a": 3.031, "b": 3.252, "c": 12.468}, "sites": [["Sc", "2a", 0, 0, 0], ["Ni", "4j", 0.5, 0, 0.1905], ["B", "4i", 0, 0, 0.4244], ["B", "4j", 0.5, 0, 0.3528]], "relaxed_in": "r²SCAN", "before_relaxation": {"source": "a calculated one from the Alexandria database", "space_group": "Immm", "cell": {"a": 3.037, "b": 3.266, "c": 12.54}, "sites": [["Sc", "2a", 0, 0, 0], ["Ni", "4j", 0.5, 0, 0.1905], ["B", "4i", 0, 0, 0.4255], ["B", "4j", 0.5, 0, 0.3535]]}}, "values": {"formation_energy_eV_per_atom": -0.466, "energy_above_hull_meV_per_atom": 95, "cohesive_energy_eV_per_atom": 5.91, "band_gap_eV": 0.0, "states_at_fermi_level_per_eV_per_atom": 0.5, "unenhanced_sommerfeld_coefficient_mJ_per_K2_per_mol_of_atoms": 1.18, "density_g_per_cm3": 5.56, "volume_Å3_per_atom": 8.78, "magnetic_order": "ferromagnetic", "kind_of_order_is_decided_in_this_method": false, "net_moment_μB_per_formula_unit": 0.19, "dimensions_of_bonding": 3, "is_polar": false, "nearest_neighbours_Å": {"B–B": 1.76, "Ni–B": 2.02, "Sc–B": 2.41}, "neighbours": {"Sc": "12 B (8 at 2.41 and 4 at 2.45 Å), 4 Ni at 2.82 Å and 4 Sc (2 at 3.03 and 2 at 3.25 Å)", "Ni": "7 B (1 at 2.02, 2 at 2.17 and 4 at 2.29 Å), 4 Ni at 2.67 Å and 2 Sc at 2.82 Å", "B1": "3 B (2 at 1.76 and 1 at 1.88 Å), 2 Ni at 2.17 Å and 4 Sc at 2.41 Å", "B2": "2 B at 1.76 Å (119° apart), 5 Ni (1 at 2.02 and 4 at 2.29 Å) and 2 Sc at 2.45 Å"}, "lowest_mixture_of_other_formulas": [{"formula": "Sc2NiB6", "space_group": "Pbam", "share_of_atoms": 0.429, "formation_energy_eV_per_atom": -0.713, "structure_is_from": "OQMD"}, {"formula": "Ni2B", "space_group": "I4/mcm", "share_of_atoms": 0.286, "formation_energy_eV_per_atom": -0.288, "structure_is_from": "the Materials Project"}, {"formula": "ScNiB4", "space_group": "Pbam", "share_of_atoms": 0.286, "formation_energy_eV_per_atom": -0.605, "structure_is_from": "the Materials Project"}], "energy_above_that_mixture_meV_per_atom": 95}, "notes_on_the_results": {"notes": ["Its moments are too faint for the states to be ranked, so the kind of order isn't decided.", "DFT often gives a metal weak moments that the real one lacks, so this one's may not be real."]}, "run_times": {"relaxation_and_ground_state": ["The learned potential PET-OMat, first guess at the structure, which DFT may not use (7 atoms): 6 s on 4 vCPUs (AMD EPYC).", "r²SCAN single point, 8 runs: from 8 s (7 atoms, 512 k-points, spin-polarised, light settings) to 19 s (14 atoms, 256 k-points, spin-polarised, light settings) on 4 vCPUs (Intel Xeon), summing to 90 s.", "r²SCAN single point, 4 runs (spin-polarised): from 9 s (14 atoms, 288 k-points, light settings) to 11 s (14 atoms, 256 k-points, light settings) on 16 vCPUs (Intel Xeon), summing to 40 s.", "r²SCAN relaxation (7 atoms, 576 k-points, spin-polarised, 7 steps): 9 s on 16 vCPUs (Intel Xeon).", "r²SCAN single point with band energies (7 atoms, 1,600 k-points, bands at 571 k-points, spin-polarised): 24 s on 16 vCPUs (Intel Xeon).", "Together these used 26 vCPU-minutes."]}}